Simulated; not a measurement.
{"formula": "In2Te3", "space_group": "I4_1md", "property": "point defect", "of": {"defect": "Sb on Te's site", "site": ["Te", "8b", 0, 0.2385, 0.2251]}, "method": {"name": "HSE06 supercell at one k-point, with the atoms held where r²SCAN+rVV10 left them after a search in PBEsol, and corrected for its size", "program": "VASP 6.6.1, with our DFT code for the band gap and the permittivities, and pydefect 0.10.1 for the correction"}, "notes": ["Charges from +1 to −1 were calculated, in a supercell of 50 atoms whose images lie 12.4 Å apart. There, at one mean-value k-point, away from Γ, VASP relaxed eleven defect structures with PBEsol, and then, with r²SCAN+rVV10, the best at each charge that the defect held. A relaxation stops, often at its first step in the second functional, once it is predicted to gain under 4 meV more in the first or 8 meV in the second, and that gain is counted. One that runs out of steps may have up to 50 meV left. The size correction (after Kumagai and Oba) uses a static permittivity of 8.1 to 9.8 by axis. Of two sites it is on the one that is lowest at a charge of −1, by 0.35 eV in PBEsol. Its other charges were started only there, and on another site its levels may differ.", "Only the nearest neighbours are listed, so longer bonds may be left out.", "The remaining notes are on the crystal's structure and ground state.", "The gap in r²SCAN+rVV10 is typically 20 to 30% too narrow, by our tests.", "With spin–orbit coupling a gap in r²SCAN+rVV10 is usually too narrow, so it needn't be nearer the real one than the gap without."], "caution": "Some of these results are doubtful; see the notes after them.", "structure": {"cell": {"a": 8.071, "c": 12.424}, "sites": [["In", "8b", 0, 0.2342, 0], ["Te", "4a", 0, 0, 0.6119], ["Te", "8b", 0, 0.2385, 0.2251]], "relaxed_in": "r²SCAN+rVV10", "starting_structure": "a calculated one from the Alexandria database"}, "values": {"host_band_gap_eV": 1.92, "stable_charges": [1, 0, -1], "transition_levels": [{"charges": "+1/0", "above_valence_band_eV": 0.55, "below_conduction_band_eV": 1.36}, {"charges": "0/-1", "above_valence_band_eV": 0.56, "below_conduction_band_eV": 1.36}]}, "ground_state": {"method": "r²SCAN+rVV10", "program": "our DFT code", "energy_above_hull_meV_per_atom": 39, "magnetic_order": "none"}, "notes_on_the_results": {"notes": ["VASP then ran HSE06 on three of the defect's structures and on the perfect cell, with the atoms held. Those are the states that were stable in r²SCAN or might become so, and the hybrid hasn't tested any other charge. The valence-band top is the perfect cell's highest level, moved by r²SCAN's step from its k-point to the true top, and the gap of 1.9 eV is HSE06's by our DFT code. These values leave out spin–orbit coupling, which narrows the ground state's gap by 0.21 eV.", "As the Fermi level rises through the gap, the defect's charge goes from +1 to 0, then −1. (+1/0) lies 0.55 eV above the valence-band top and 1.36 eV below the conduction-band bottom. (0/−1) lies 0.56 eV above the valence-band top and 1.36 eV below the conduction-band bottom.", "Counting from the valence-band top, the study from r²SCAN+rVV10's energies, in the same gap, has (+1/0) at 0.37 eV; (0/−1) at 0.58 eV.", "At a charge of −1, it has 3 In at 2.77 to 2.81 Å, where Te had 3 In at 2.80 to 2.85 Å. At a charge of 0, with one unpaired electron and 58% of the atoms' spin on one Sb and one Te, it has 3 In at 2.80 to 2.85 Å, where Te had 3 In at 2.80 to 2.85 Å. At a charge of +1, it has 3 In at 2.79 to 2.88 Å and 1 Te at 3.02 Å, where Te had 3 In at 2.80 to 2.85 Å, and lies 0.6 Å off the site, and one Te atom has moved 0.9 Å towards the defect's site.", "The charge 0 is stable by only 0.01 eV, which is within this method's error, so it may not be stable at all.", "The remaining notes are on the crystal's structure and ground state.", "The crystal lies 39 meV per atom above another structure of this formula, one from our own calculations in space group Cc."], "on_the_method": {"known_error": "Only two deep acceptors' levels were checked, which were 0.06 and 0.13 eV deeper than measured."}}, "run_times": {"this_property": ["Our DFT code, r²SCAN single point, 2 runs (10 atoms): 11 s (3×3×3 k-mesh) and 19 s (5×5×5 k-mesh) on 4 vCPUs (AMD EPYC).", "Our DFT code, r²SCAN single point with band energies, 2 runs (10 atoms, 3×3×3 k-mesh): 14 s (bands at 8 k-points) and 30 s (bands at 37 k-points) on 4 vCPUs (AMD EPYC).", "Our DFT code, HSE06 single point with band energies (10 atoms, 3×3×3 k-mesh, bands at 1 k-point): 50 s on 16 vCPUs (AMD EPYC).", "Our DFT code, r²SCAN single point with band energies (10 atoms, 75 k-points, bands at 4 k-points): 13 s on 4 vCPUs (AMD EPYC).", "Our DFT code, r²SCAN DFPT Γ-point phonons, permittivity and Born charges with their ground state (10 atoms, 75 k-points, further k-points of its own for the field's response): 72 s on 16 vCPUs (AMD EPYC).", "pydefect, finite-size charge corrections, 12 runs: 2 to 4 s each on 4 vCPUs, summing to 30 s.", "Its runs, timed or not, include those on the perfect crystal, and the semilocal search for the defect's structures."]}}